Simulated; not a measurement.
{"formula": "WSe2", "space_group": "R3m", "property": "vacancy", "of": {"defect": "W vacancy", "charge": 0}, "method": {"name": "r²SCAN+rVV10 supercell, relaxed in a fixed cell", "program": "dft", "known_error": "In 25 pure metals the vacancy's energy was 0.3 eV from the measured one on average and up to 1.1 eV off, and five vacancies other than O's in compounds with a gap were 0.2 to 1.1 eV too low; no alloy or metallic compound was checked, and of magnetic compounds only two oxides, whose O vacancies were 0.3 and 0.9 eV too high."}, "notes": ["It is in a supercell of 75 atoms that repeats every 11.6 Å.", "In the compound the chemical potential of W is at most its element's, and wherever it is lower, the vacancy costs less by as much.", "Only the neutral defect was calculated, though in a crystal with a gap a charged one may cost less.", "The values leave out spin–orbit coupling.", "The remaining notes are on the crystal's structure and ground state.", "The gap in r²SCAN+rVV10 is typically 20 to 30% too narrow, by our tests.", "With spin–orbit coupling a gap in r²SCAN+rVV10 is usually too narrow, so it needn't be nearer the real one than the gap without."], "structure": {"cell": {"a": 3.302, "c": 19.741}, "sites": [["W", "3a", 0, 0, 0], ["Se", "3a", 0, 0, 0.2491], ["Se", "3a", 0, 0, 0.4177]], "relaxed_in": "r²SCAN+rVV10", "starting_structure": "a calculated one from the Alexandria database"}, "values": {"formation_energy_with_its_atom_put_in_its_element_eV": 5.44, "the_same_with_no_atom_moved_eV": 5.65, "element_as": "bcc W (space group Im-3m)", "change_of_net_moment_muB": 0.0}, "ground_state": {"method": "r²SCAN+rVV10", "program": "dft", "energy_above_hull_meV_per_atom": 0, "magnetic_order": "none"}, "notes_on_the_results": {"notes": ["Relaxing moves the nearest atoms: 6 Se by under 0.01 Å on average.", "The crystal's gap in r²SCAN+rVV10 is 1.16 eV, and the vacancy leaves 6.0 empty states in it, about 0.4 eV above the valence band.", "A learned potential (PET-OMat) gave DFT its first guess, and found no other low minimum by pushing the atoms around this vacancy. Eight further starting structures for DFT had a new bond or two between the vacancy's anions, or one anion moved into the empty site. One of the first kind gave the lowest form, though those anions moved apart again. Also relaxed: the same site from its first guess, 0.04 eV higher (its largest move is W's 0.06 Å); the same site from a starting structure with an anion in the empty site, 0.52 eV higher (its largest move is Se's 1.75 Å and its shortest new contact is Se–Se at 2.38 Å)."]}, "run_times": {"this_property": ["The learned potential PET-OMat, relaxations of a supercell with a vacancy (74 atoms, 1 defect position): 22 s on 16 vCPUs (Intel Xeon).", "r²SCAN+rVV10 relaxation in a fixed cell, 12 runs (4 k-points): from 18 s (74 atoms, 5 steps) to 4.3 min (74 atoms, spin-polarised, 23 steps) on 16 vCPUs (AMD EPYC), summing to 17 min.", "r²SCAN+rVV10 single point, 21 runs (74 atoms): from 14 s (4 k-points) to 2.5 min (3×3×3 k-mesh) on 16 vCPUs (AMD EPYC), summing to 19 min.", "r²SCAN+rVV10 single point (3 atoms, 675 k-points): 7 s on 4 vCPUs (AMD EPYC).", "Together these used 9.5 vCPU-hours.", "Its runs, timed or not, include those on the perfect crystal, but not any shared ones behind its element's energy."]}}